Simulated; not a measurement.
{"formula": "La3MnGaS7", "space_group": "P6_3", "property": "magnetic ordering temperature, exchange couplings and magnons", "method": {"name": "r²SCAN linear response, with a classical Monte Carlo", "program": "The DFT code and UppASD 6.0.2"}, "notes": ["These values belong to the calculated collinear order, which may well not be the real one, and another order would have others.", "The spins are turned slightly, with all the electrons free to relax, and the energy is mapped on E = −Σ J e·e over pairs of unit vectors, so a positive J favours parallel spins.", "The magnons are from linear spin-wave theory without anisotropy.", "The Curie–Weiss temperature is much rougher than an ordering temperature, and can have the wrong sign where couplings compete.", "A coupling's neighbours are the number of such pairs that an atom of its first site has, on average.", "With the same couplings, quantum spins S would have mean-field and Curie–Weiss temperatures (S + 1)/S times as large as these classical ones.", "The remaining notes are on the crystal's structure and ground state.", "r²SCAN can choose the wrong magnetic order, or give one to a crystal that really has none."], "caution": "Some of these results are doubtful; see the notes after them.", "values": {"neel_temperature_K": null, "mean_field_temperature_K": 358, "curie_weiss_temperature_K": -364, "model_keeps_the_order": true, "magnon_bandwidth_meV": 37, "fastest_magnon_speed_km_per_s": 18, "slowest_magnon_speed_km_per_s": 1.1, "mean_spins_with_what_they_induce_μB": {"Mn": 4.93}, "chief_couplings": [{"pair": "Mn–Mn", "distance_Å": 3.03, "neighbours": 2, "spins": "opposed", "J_meV": -46.4}, {"pair": "Mn–Mn", "distance_Å": 6.07, "neighbours": 2, "spins": "parallel", "J_meV": -0.33}, {"pair": "Mn–Mn", "distance_Å": 9.1, "neighbours": 2, "spins": "opposed", "J_meV": -0.28}]}, "structure": {"cell": {"a": 10.264, "c": 6.069}, "sites": [["La", "6c", 0.1395, 0.3749, 0], ["Mn", "2a", 0, 0, 0.2182], ["Ga", "2b", "1/3", "2/3", 0.5813], ["S", "2b", "1/3", "2/3", 0.2131], ["S", "6c", 0.0884, 0.2334, 0.4599], ["S", "6c", 0.1003, 0.5822, 0.7291]], "relaxed_in": "r²SCAN", "starting_structure": "a measured one from the Crystallography Open Database"}, "ground_state": {"method": "r²SCAN", "program": "dft", "energy_above_hull_meV_per_atom": 0, "magnetic_order": "antiferromagnetic"}, "notes_on_the_results": {"notes": ["In this calculation it is an insulator.", "All of one atom's couplings add up to: Mn +92.7 meV. In such a sum each counts as positive where it favours this order. The model fades them out between 7 and 14 Å, and each sum is of the faded ones, though the chief couplings are given whole. In the model, parallel spins lie 93 meV per spin above this order, with the structure held.", "In the model this order is stable against every small turn, so no spiral, canting or other order lies lower.", "In a classical Monte Carlo (UppASD) it orders at 19 K, against 358 K in mean field. Its couplings of over a twentieth of the strongest join the spins only into chains. The Monte Carlo's figure then rests on what little holds the order together, and on the shape of the sample that was simulated, so it isn't given as a value. Whether and where the real crystal orders would also depend on quantum fluctuations and on the anisotropy, which is left out.", "The response is on a k-mesh of 45 points, with a smearing of 0.05 eV.", "For Cr, Mn, Fe and Ni, r²SCAN's couplings are usually too strong (judging by Alaei et al., arXiv:2504.15764). Classical spins order too low, which partly hides that in the temperature.", "The remaining notes are on the crystal's structure and ground state.", "Without a U, the gap in r²SCAN of a compound with moments on an open d shell can be several times too narrow."]}, "run_times": {"this_property": ["r²SCAN single point (24 atoms, 45 k-points, spin-polarised, light settings): 27 s on 16 vCPUs (AMD EPYC).", "r²SCAN single point with exchange couplings (24 atoms, 45 k-points, spin-polarised): 6.4 min on 16 vCPUs (Intel Xeon).", "UppASD, classical Heisenberg Monte Carlo temperature scan with the model's ground state and spin waves (2 spins and 50 couplings per cell, supercells of some thousands of spins): 2.1 min on 2 vCPUs (AMD EPYC).", "Together these used 1.9 vCPU-hours."]}}